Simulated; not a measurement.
{"formula": "VFe3", "space_group": "Fm-3m", "property": "magnetocrystalline anisotropy and orbital moments", "method": {"name": "r²SCAN with spin–orbit coupling, by second variation with a local stand-in for r²SCAN's exchange–correlation kernel in the spins' response", "program": "dft", "known_error": "We haven't tested its orbital moments against measurements."}, "notes": ["Orbital moments are means over a site's atoms, within atomic spheres, in second variation, and positive where parallel to the atom's spin.", "The finest k-mesh has 729 points, with 40 empty bands and a smearing of 0.1 eV.", "The remaining notes are on the crystal's structure and ground state.", "r²SCAN puts the magnetic metals Cr, Fe and Co too low in energy beside many of their compounds, so one that has been made can seem unstable, most of all where that element is among its competing phases.", "r²SCAN can give a metal moments that are too large, or that the real one lacks, and can choose the wrong order."], "caution": "The crystal's structure or ground state is in some doubt; see the notes after the results.", "structure": {"cell": {"a": 5.783}, "sites": [["V", "4a", 0, 0, 0], ["Fe", "4b", 0.5, 0.5, 0.5], ["Fe", "8c", 0.25, 0.25, 0.25]], "relaxed_in": "r²SCAN", "starting_structure": "a calculated one from the Open Quantum Materials Database"}, "values": {"anisotropy_constant_MJ_per_m3": null, "spin_magnetisation_T": 1.32, "orbital_moments_μB": {"spins along a": {"V": -0.026, "Fe1": 0.044, "Fe2": 0.041}}}, "ground_state": {"method": "r²SCAN", "program": "dft", "energy_above_hull_meV_per_atom": 12, "magnetic_order": "ferrimagnetic"}, "notes_on_the_results": {"notes": ["In the calculated order, spins are opposed in all of the Fe2–V pairs at 2.50 Å and in all of the Fe1–V pairs at 2.89 Å. An element's sites are numbered as they come in the structure. The real crystal's pattern can be another.", "Spin–orbit coupling is added to the collinear state by second variation. In r²SCAN the spin moments within atomic spheres are V −1.64, Fe1 2.68, Fe2 2.57 μB.", "The crystal and its order are cubic, so to second order in the coupling no direction is favoured. The fourth-order constant that is left isn't calculated. In a metal it is usually some hundredths of a MJ/m³, but can be much more where an atom has a large orbital moment.", "The remaining notes are on the crystal's structure and ground state.", "The crystal lies 12 meV per atom above another structure of this formula, one from our own calculations in space group Immm."]}, "run_times": {"this_property": ["r²SCAN single point with force-theorem magnetic anisotropy (4 atoms, 9×9×9 k-mesh, spin-polarised): 14 s on 4 vCPUs (AMD EPYC)."]}}